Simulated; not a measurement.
{"formula": "NiIr4", "space_group": "R-3m", "property": "Bader charges", "method": {"name": "r²SCAN, with Bader's analysis of the density", "program": "our DFT code", "known_error": "In our tests on over 100 crystals, our DFT code's and VASP's mean charges of an element differed by 0.01 e in the median, and by about 0.3 e at most, in perchlorates, where our DFT code's match a calculation with all the electrons."}, "notes": ["Sites are numbered by element in the order of the structure's list, and are given only where an element's atoms differ by 0.05 e or more.", "A Bader charge is not an oxidation state: in a salt it's usually smaller, and in an alloy it also counts how the atoms share the space.", "Our own script averages the atoms' charges, and gives any maximum of the density on a bond between two like atoms of a non-metal or metalloid to those atoms.", "Electrons between the atoms, as in an electride, count as an atom's unless the density has a maximum there.", "The values leave out spin–orbit coupling.", "The remaining notes are on the crystal's structure and ground state.", "Another structure of this formula, one from Alexandria in space group I4/m, lies 12 meV per atom below the crystal.", "r²SCAN can give a metal moments that are too large, or that the real one lacks, and can choose the wrong order."], "caution": "The crystal's structure or ground state is in some doubt; see the notes after the results.", "values": {"mean_charges_e": {"Ni": 0.29, "Ir": -0.07}, "charges_of_unlike_sites_e": {"Ir1": 0.01, "Ir2": -0.16}, "mean_basin_volumes_Å3": {"Ni": 10.3, "Ir": 14.4}}, "structure": {"cell": {"a": 2.699, "c": 32.373}, "sites": [["Ni", "3a", 0, 0, 0], ["Ir", "6c", 0, 0, 0.201], ["Ir", "6c", 0, 0, 0.3969]], "relaxed_in": "r²SCAN", "starting_structure": "a calculated one from the Alexandria database"}, "ground_state": {"method": "r²SCAN", "program": "our DFT code", "energy_above_hull_meV_per_atom": 28, "magnetic_order": "ferromagnetic", "kind_of_order_is_decided_in_this_method": false}, "notes_on_the_results": {"notes": ["The remaining notes are on the crystal's structure and ground state.", "The magnetic order is undecided, since the lowest states are too close to rank with confidence."]}, "run_times": {"this_property": ["Our DFT code, r²SCAN single point with Bader charges (5 atoms, 1,568 k-points, spin-polarised): 60 s on 4 vCPUs (AMD EPYC)."]}}